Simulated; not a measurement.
{"formula": "Rb3Rh2H9", "space_group": "P6_3/mmc", "property": "spin–orbit splittings at the band edges", "method": {"name": "r²SCAN with spin–orbit coupling", "program": "dft", "known_error": "In our tests on 11 semiconductors with no atom heavier than tellurium, r²SCAN's split-off energies were typically 5% under the measured ones (in Carrier and Wei, arXiv:cond-mat/0403409), while its gaps are usually too narrow, and its spin splittings have had only one test against measurement (Sakano et al., arXiv:1205.3005)."}, "notes": ["The bands, and so the gap, were made self-consistent with spin–orbit coupling, with no atom moved.", "The crystal has an inversion, which with time reversal keeps every level twofold, so no band's spins are split.", "The remaining notes are on the crystal's structure and ground state.", "The gap in r²SCAN is typically 20 to 30% too narrow, by our tests."], "values": {"r²SCAN_gap_without_the_coupling_eV": 2.39, "r²SCAN_gap_with_the_coupling_eV": 2.39, "valence_top_at": "Γ", "conduction_bottom_at": "M", "valence_spin_splitting_meV": 0, "valence_spin_splitting_coefficient_α_eV_Å": 0, "conduction_spin_splitting_meV": 0, "conduction_spin_splitting_coefficient_α_eV_Å": 0}, "structure": {"cell": {"a": 5.955, "c": 14.841}, "sites": [["Rb", "2b", 0, 0, 0.25], ["Rb", "4f", "1/3", "2/3", 0.0876], ["Rh", "4f", "1/3", "2/3", 0.6652], ["H", "6h", 0.5357, 0.0714, 0.25], ["H", "12k", 0.2164, 0.4328, 0.5955]], "relaxed_in": "r²SCAN", "starting_structure": "a calculated one from the Alexandria database"}, "ground_state": {"method": "r²SCAN", "program": "dft", "energy_above_hull_meV_per_atom": 0, "magnetic_order": "none"}, "notes_on_the_results": {"notes": ["Without the coupling, neither edge is a threefold level that lies clear of the other bands, so no split-off energy is given."]}, "run_times": {"this_property": ["r²SCAN+SOC single point with band energies (28 atoms, 32 k-points, with a search for the band edges over many further k-points): 9 s on 16 vCPUs (AMD EPYC)."]}}